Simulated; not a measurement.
{"formula": "Zr4Mn7Ge6", "space_group": "Im-3m", "property": "plasma frequency and Fermi velocity", "method": {"name": "r²SCAN", "program": "The DFT code and BoltzTraP2 26.3.1", "known_error": "In our tests on 28 metals, its plasma frequencies missed the measured ones by 13% in the median and were mostly too high, most of all in the magnets Fe and FeSn, at 1.7 and 2.6 times the measured."}, "notes": ["BoltzTraP2 interpolated the bands from 511 irreducible k-points. The sums over the Fermi surface are at 300 K, without spin–orbit coupling. The plasma frequency is Drude's, unscreened. All electrons are taken to have one mean free path λ, which isn't calculated. Correlations that make electrons heavier are left out.", "These are the figures of the magnetic order that is given, and can change much with that order.", "The remaining notes are on the crystal's structure and ground state.", "r²SCAN can give a metal moments that are too large, or that the real one lacks, and can choose the wrong order.", "r²SCAN's large moments on Mn made several metals' volumes over 5% too large in our tests."], "structure": {"cell": {"a": 8.152}, "sites": [["Zr", "8c", 0.25, 0.25, 0.25], ["Mn", "2a", 0, 0, 0], ["Mn", "12d", 0.25, 0, 0.5], ["Ge", "12e", 0.3124, 0, 0]], "relaxed_in": "r²SCAN", "starting_structure": "a calculated one from the Open Quantum Materials Database"}, "values": {"plasma_frequency_eV": 2.29, "rms_fermi_velocity_1e5_m_per_s": 2.41, "resistivity_times_mean_free_path_1e-16_ohm_m2": 24.6, "spin_polarisation_of_current_percent": 22}, "ground_state": {"method": "r²SCAN", "program": "dft", "energy_above_hull_meV_per_atom": 98, "magnetic_order": "ferrimagnetic"}, "notes_on_the_results": {"notes": ["The mean plasma frequency is 1.79 eV for the majority spin and 1.42 eV for the minority spin, which add in squares. In these sums the two spins have 0.33 and 0.22 states per eV and atom, with root-mean-square velocities of 2.45 and 2.35 × 10⁵ m/s. With one relaxation time, the current's spin polarisation is 22%, in favour of the majority spin."]}, "run_times": {"this_property": ["r²SCAN single point with band energies, 10 runs (17 atoms, 7×7×7 k-mesh, spin-polarised): from 15 s (bands at 20 k-points) to 3.0 min (bands at 320 k-points) on 16 vCPUs, summing to 12 min.", "BoltzTraP2, band interpolation and Boltzmann transport, 5 runs (17 atoms, 15 bands): from 5 s (47 irreducible k-points) to 9 s (511 irreducible k-points) on 4 vCPUs (AMD EPYC), summing to 32 s.", "Together these used 3.1 vCPU-hours."]}}